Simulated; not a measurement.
{"formula": "IrP3", "space_group": "Im-3", "property": "point defect", "of": {"defect": "Ge on P's site"}, "method": {"name": "r²SCAN supercell at one k-point, searched from several starting structures in PBEsol, corrected for its size, and set against HSE06's band edges", "program": "VASP 6.6.1, with our DFT code for the band edges and the permittivity, and pydefect 0.10.1 for the correction", "known_error": "Twenty-four acceptors' levels were 0.26 eV from measured ones on average, and mostly too deep; formation energies were 0.5 eV off for Schottky and Frenkel pairs, nearly all in halides, and a like calculation of neutral oxygen vacancies was 0.8 eV off."}, "notes": ["Charges from +1 to −1 were calculated, in a supercell of 64 atoms whose images lie 11.4 Å apart. There, at one mean-value k-point, away from Γ, VASP relaxed six defect structures with PBEsol, and then, with r²SCAN, the best at each charge that the defect held. A relaxation stops, often at its first step in the second functional, once it is predicted to gain under 4 meV more in the first or 8 meV in the second, and that gain is counted. One that runs out of steps may have up to 50 meV left. The size correction (after Kumagai and Oba) uses a static permittivity of 15.9.", "This method can miss carriers that trap themselves on low-spin Co in its oxides, so it may miss one on Ir here, and a shallow level may in truth be deep.", "Only the nearest neighbours are listed, so longer bonds may be left out."], "caution": "The crystal's structure or ground state is in some doubt; see the notes after the results.", "structure": {"cell": {"a": 8.043}, "sites": [["Ir", "8c", 0.25, 0.25, 0.25], ["P", "24g", 0, 0.1392, 0.3542]], "relaxed_in": "r²SCAN", "starting_structure": "a calculated one from the Materials Project"}, "values": {"host_band_gap_eV": 0.72, "stable_charges": [0, -1], "transition_levels": [{"charges": "0/-1", "above_valence_band_eV": 0.01, "below_conduction_band_eV": 0.71, "kind": "shallow acceptor"}], "formation_energy_with_fermi_level_at_valence_band_top_eV": {"0": 0.14, "-1": 0.15}, "formation_energy_with_fermi_level_in_mid_gap_eV": -0.21, "growth_for_these_energies": {"favours_the_defect": "most", "chemical_potentials_from_elements_at_0_K_eV": {"Ge": 0.0, "P": -0.5}, "in_equilibrium_with": ["elemental Ge", "solid IrP₂ from the Materials Project"]}}, "ground_state": {"method": "r²SCAN", "program": "our DFT code", "energy_above_hull_meV_per_atom": 0, "magnetic_order": "none"}, "notes_on_the_results": {"notes": ["Aligned by the mean electrostatic potential, HSE06's valence-band top lies 0.25 eV below r²SCAN's, and its conduction-band bottom 0.16 eV above r²SCAN's, whose gap is 0.31 eV with the supercell's settings. These values leave out spin–orbit coupling, which widens the ground state's gap by 0.06 eV. Unless it is said below, a deep level stays put while those edges move, so its depth changes by that edge's shift.", "The level (0/−1) is shallow: no deeper state of its hole was found by a search that began in PBEsol, and a hydrogen-like model with a calculated band mass of 0.16 free-electron masses binds it by under 0.01 eV.", "At a charge of −1, it has 2 P at 2.31 to 2.41 Å and 2 Ir at 2.43 Å, where P had 2 P at 2.24 to 2.35 Å and 2 Ir at 2.35 Å.", "With the Fermi level less than 0.57 eV below the conduction-band bottom its energy is below zero, so it would form until it had pushed the Fermi level back.", "The remaining notes are on the crystal's structure and ground state.", "In r²SCAN, a gap as narrow as this crystal's is often half the real one, or less."]}, "run_times": {"this_property": ["Our DFT code, r²SCAN single point (16 atoms, 32 k-points): 8 s on 4 vCPUs (AMD EPYC).", "Our DFT code, HSE06 single point with band energies (16 atoms, 4×4×4 k-mesh, bands at 2 k-points): 63 s on 16 vCPUs (AMD EPYC).", "Our DFT code, r²SCAN single point with band energies (16 atoms, 5×5×5 k-mesh, bands at 4 k-points): 10 s on 4 vCPUs (AMD EPYC).", "Our DFT code, r²SCAN DFPT Γ-point phonons, permittivity and Born charges with their ground state (16 atoms, 6×6×6 k-mesh, further k-points of its own for the field's response): 79 s on 16 vCPUs (AMD EPYC).", "pydefect, finite-size charge corrections, 5 runs: 2 to 3 s each on 4 vCPUs (AMD EPYC), summing to 12 s.", "Its runs, timed or not, include those on the perfect crystal, and any on an element, but not those behind its hull of competing phases."]}}